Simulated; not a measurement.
{"formula": "Ba3Ga4Sn7", "space_group": "C2/m", "property": "Mössbauer parameters", "of": {"nucleus": "119Sn"}, "method": {"name": "r²SCAN", "program": "dft", "known_error": "In our tests its isomer shifts missed 27 measured ones by 0.12 mm/s on average, and its splittings were typically a quarter off, and too large for tin(II)."}, "notes": ["The parameters are for atoms at rest. Velocities are for the γ ray of 23.87 keV. The splitting has the sign of eQVzz, for the excited level's tabulated quadrupole moment Q of −132 mb (Stone, IAEA, INDC(NDS)-0833, 2021). A site's number counts its element's sites in the structure's order.", "The isomer shift is against CaSnO₃ or SnO₂, from the density at the nucleus by a straight line that is fitted to the measured shifts of 27 sites. How well it ranks similar crystals hasn't been tested.", "Spin–orbit coupling is left out, which can move the gradients at and beside Sn. In our tests it moved some heavy elements' by next to nothing, and Bi's in Bi₂Se₃ by over half.", "Where the asymmetry is near 1, the signs and Vzz's axis say little.", "The remaining notes are on the crystal's structure and ground state.", "r²SCAN puts grey tin, the reference for Sn, about 0.1 eV per atom too far below white tin, the metal (against the real difference in Mehl et al., arXiv:2010.07168). So a metal's formation energy can be about 0.1 eV too high for each Sn atom, as our fit to measured intermetallics also finds, with a wide scatter. That changes its energy above the hull only where elemental Sn is a competing phase."], "values": {"sites": {"Sn1": {"isomer_shift_mm_per_s": 2.97, "quadrupole_splitting_mm_per_s": -1.32, "Vzz_1e21_V_per_m2": 15.9, "asymmetry": 0.13, "Vzz_axis": "at 51° to its shortest bond (to Ga)"}, "Sn2": {"isomer_shift_mm_per_s": 2.44, "quadrupole_splitting_mm_per_s": 1.18, "Vzz_1e21_V_per_m2": -14.0, "asymmetry": 0.36, "Vzz_axis": "along c"}, "Sn3": {"isomer_shift_mm_per_s": 2.11, "quadrupole_splitting_mm_per_s": -0.51, "Vzz_1e21_V_per_m2": 5.59, "asymmetry": 0.82, "Vzz_axis": "towards a neighbouring Sn"}, "Sn4": {"isomer_shift_mm_per_s": 2.62, "quadrupole_splitting_mm_per_s": 1.36, "Vzz_1e21_V_per_m2": -16.3, "asymmetry": 0.11, "Vzz_axis": "at 55° to its shortest bond (to Ga)"}}, "mean_isomer_shift_mm_per_s": 2.47}, "structure": {"cell": {"a": 18.579, "b": 4.896, "c": 10.567, "beta": 124.16}, "sites": [["Ba", "2a", 0, 0, 0], ["Ba", "4i", 0.3194, 0, 0.3106], ["Ga", "4i", 0.1483, 0, 0.8781], ["Ga", "4i", 0.3313, 0, 0.702], ["Sn", "2c", 0, 0, 0.5], ["Sn", "4i", 0.1562, 0, 0.4188], ["Sn", "4i", 0.3308, 0, 0.9644], ["Sn", "4i", 0.4922, 0, 0.7206]], "relaxed_in": "r²SCAN", "starting_structure": "a calculated one from the Alexandria database"}, "ground_state": {"method": "r²SCAN", "program": "dft", "energy_above_hull_meV_per_atom": 96, "magnetic_order": "none"}, "notes_on_the_results": {"notes": ["By Löwdin's projections, Sn1's valence shell holds 1.65 s and 2.22 p electrons, of which the p orbital along the axis of Vzz holds 0.61 electrons, and the two across it 0.80 each on average; Sn2's valence shell holds 1.43 s and 2.50 p electrons, of which the p orbital along the axis of Vzz holds 0.95 electrons, and the two across it 0.77 each on average; Sn4's valence shell holds 1.54 s and 2.45 p electrons, of which the p orbital along the axis of Vzz holds 0.96 electrons, and the two across it 0.74 each on average. These counts move charge from anions to cations, so they compare only between sites with like neighbours, and to about 0.03 electron. In our tests such counts followed large changes of a gradient, but not always those of about 10%. In a few test crystals an s electron was worth about +3.6 mm/s of shift, and a p electron −0.4."]}, "run_times": {"this_property": ["r²SCAN single point with electric field gradients, 2 runs (14 atoms): 19 s (540 k-points) and 19 s (240 k-points) on 16 vCPUs (AMD EPYC).", "r²SCAN single point (14 atoms, 240 k-points): 36 s on 16 vCPUs (Intel Xeon).", "Together these used 20 vCPU-minutes."]}}